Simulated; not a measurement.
{"formula": "Ag6SiF12", "space_group": "R-3", "property": "electric field gradients and quadrupole couplings", "method": {"name": "r²SCAN", "program": "dft", "known_error": "In our tests on 74 crystals, none a known magnet or with a U, 83 quadrupole couplings lay typically 10% from the measured ones, but small ones can be far off, and in four salts with nearly degenerate d orbitals Fe's Mössbauer splittings were mostly 1.6 to 3 times too large."}, "notes": ["The gradients are for atoms at rest. Vzz is the tensor's principal value of largest size. A site's number counts its element's sites in the structure's order.", "The gradients are those of the magnetic state, whose order, uneven filling of the orbitals or slight distortion can give a site a gradient or an asymmetry that the structure's symmetry forbids. Where it makes a site's atoms differ, the largest is given.", "The remaining notes are on the crystal's structure and ground state.", "Without a U, r²SCAN can turn an insulating oxide or halide with moments into a metal.", "r²SCAN can give a metal moments that are too large, or that the real one lacks, and can choose the wrong order."], "caution": "Some of these results are doubtful; see the notes after them.", "values": {"sites": {"Ag": {"Vzz_1e21_V_per_m2": 3.1, "asymmetry": 0.34, "Vzz_axis": "at right angles to c"}, "Si": {"Vzz_1e21_V_per_m2": 0.13, "asymmetry": 0.0}, "F1": {"Vzz_1e21_V_per_m2": 6.18, "asymmetry": 0.59}, "F2": {"Vzz_1e21_V_per_m2": 11.9, "asymmetry": 0.16}}}, "structure": {"cell": {"a": 9.944, "c": 9.574}, "sites": [["Ag", "18f", 0.044, 0.2471, 0.6547], ["Si", "3a", 0, 0, 0], ["F", "18f", 0.0241, 0.2343, 0.3992], ["F", "18f", 0.0597, 0.1605, 0.8986]], "relaxed_in": "r²SCAN", "starting_structure": "a calculated one from the Open Quantum Materials Database"}, "ground_state": {"method": "r²SCAN", "program": "dft", "energy_above_hull_meV_per_atom": 9, "magnetic_order": "ferromagnetic", "kind_of_order_is_decided_in_this_method": false}, "notes_on_the_results": {"notes": ["By Löwdin's projections, Ag's d orbitals hold 9.74 electrons, and dxy + dx²−y² − (dxz + dyz)/2 − dz² is −0.03, with z along the axis of Vzz. These counts move charge from anions to cations, so they compare only between sites with like neighbours, and to about 0.03 electron. A positive imbalance makes Vzz more positive, but uneven p orbitals, which aren't counted, often outweigh it.", "At Si, F1 and F2, a coarser mesh of k-points may change the gradient by up to a quarter, or by 0.04 × 10²¹ V/m² where it is small.", "The remaining notes are on the crystal's structure and ground state.", "The magnetic order is undecided, since the lowest states are too close to rank with confidence.", "The ground state's Fermi level lies about 0.3 eV below a gap of about 1.7 eV, with 2 holes between them for every 19 atoms."]}, "run_times": {"this_property": ["r²SCAN single point with electric field gradients, 2 runs (19 atoms, spin-polarised): 42 s (325 k-points) and 89 s (800 k-points) on 16 vCPUs (AMD EPYC).", "r²SCAN single point (19 atoms, 324 k-points, spin-polarised): 49 s on 16 vCPUs (AMD EPYC).", "Together these used 48 vCPU-minutes."]}}